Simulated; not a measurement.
{"formula": "PbUO4", "space_group": "Pbcm", "property": "point defect", "of": {"defect": "interstitial Pb"}, "method": {"name": "DD-RSH-CAM supercell at one k-point, with the atoms held where r²SCAN left them after a search in PBEsol, and corrected for its size", "program": "VASP 6.6.1, with our DFT code for the band gap and the permittivities, and pydefect 0.10.1 for the correction"}, "notes": ["Charges from +4 to 0 were calculated, in a supercell of 48 atoms whose images lie 9.7 Å apart. There, at one mean-value k-point, away from Γ, VASP relaxed 13 defect structures with PBEsol, and then, with r²SCAN, the best at each charge that the defect held. A relaxation stops, often at its first step in the second functional, once it is predicted to gain under 4 meV more in the first or 8 meV in the second, and that gain is counted. One that runs out of steps may have up to 50 meV left. The size correction (after Kumagai and Oba) uses a static permittivity of 24 to 52 by axis.", "Only its likeliest places were calculated, so a lower one may have been missed.", "The remaining notes are on the crystal's structure and ground state.", "Where empty 5f levels set the gap, that in r²SCAN can be far narrower than a hybrid functional's, and we haven't tested it against measurement.", "With spin–orbit coupling a gap in r²SCAN is usually too narrow, so it needn't be nearer the real one than the gap without."], "caution": "Some of these results are doubtful; see the notes after them.", "structure": {"cell": {"a": 5.586, "b": 7.98, "c": 8.248}, "sites": [["Pb", "4d", 0.4947, 0.2049, 0.25], ["U", "4a", 0, 0, 0], ["O", "4c", 0.8425, 0.25, 0], ["O", "4d", 0.1357, 0.0395, 0.25], ["O", "8e", 0.2963, 0.0863, 0.5782]], "relaxed_in": "r²SCAN", "starting_structure": "a calculated one from the Materials Project"}, "values": {"stable_charges": null, "transition_levels": null}, "ground_state": {"method": "r²SCAN", "program": "our DFT code", "energy_above_hull_meV_per_atom": 0, "magnetic_order": "none"}, "notes_on_the_results": {"notes": ["VASP then ran DD-RSH-CAM on five of the defect's structures and on the perfect cell, with the atoms held. Those are the states that were stable in r²SCAN or might become so, and the hybrid hasn't tested any other charge. The valence-band top is the perfect cell's highest level, moved by r²SCAN's step from its k-point to the true top, and the gap of 4.1 eV is DD-RSH-CAM's by our DFT code. These values leave out spin–orbit coupling, which narrows the ground state's gap by 0.31 eV. DD-RSH-CAM's share of exact exchange falls from 100% at short range to 18% at long range, which is the inverse of the crystal's electronic permittivity, and is half way between at 0.4 Å. Where a band edge is made of f levels, DD-RSH-CAM's gap can be far too wide. In our tests of CeO₂ and ThO₂, whose f shells are empty, it is 5.0 and 7.3 eV, where HSE06 gives 3.6 and 6.1.", "Its levels in DD-RSH-CAM aren't settled, since not every run finished soundly.", "Counting from the valence-band top, the study from r²SCAN's energies, in HSE06's gap of 3.1 eV, has (+4/+2) at 0.72 eV; (+2/+1) not settled; (+1/0) not settled. That puts (+4/+2) 2.41 eV below HSE06's conduction-band bottom. Not all of that study's levels are settled.", "These further numbers aren't settled. By DD-RSH-CAM's own states, at +4, +3, +2 and +1, (+4/+2) lies 1.21 eV above the valence-band top, and (+2/+1) lies 0.63 eV below the conduction-band bottom."], "on_the_method": {"known_error": "This sort of defect wasn't checked systematically, but donors' levels deeper than 0.1 eV were 0.4 eV from measured ones on average, and anion vacancies' 0.2 eV."}}, "run_times": {"this_property": ["Our DFT code, r²SCAN DFPT permittivity and Born charges with their ground state (24 atoms, 48 k-points, 192-point k-mesh for the field's response in a reduced basis): 4.2 min on 16 vCPUs (AMD EPYC).", "Our DFT code, RPA@r²SCAN dielectric matrix at one q-point with its ground state (24 atoms, 2 k-points, 1,534 empty bands, 150 eV screening cutoff): 88 s on 16 vCPUs (Intel Xeon).", "Our DFT code, DD-RSH-CAM single point (24 atoms, 36 k-points): 2.5 min on 16 vCPUs (AMD EPYC).", "Our DFT code, r²SCAN single point (24 atoms, 24 k-points): 27 s on 4 vCPUs (AMD EPYC).", "Our DFT code, HSE06 single point (24 atoms, 36 k-points): 97 s on 16 vCPUs (AMD EPYC).", "Our DFT code, r²SCAN single point with band energies (24 atoms, 54 k-points, bands at 4 k-points): 12 s on 4 vCPUs (AMD EPYC).", "Our DFT code, r²SCAN DFPT Γ-point phonons, permittivity and Born charges with their ground state (24 atoms, 48 k-points, 192-point k-mesh for the field's response in a reduced basis): 17 min on 16 vCPUs (AMD EPYC).", "pydefect, finite-size charge corrections, 19 runs: 2 to 4 s each on 4 vCPUs, summing to 45 s.", "Its runs, timed or not, include those on the perfect crystal, and the semilocal search for the defect's structures."]}}